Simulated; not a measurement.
{"material": "Tl(0001) on MgWO₄(010) (wolframite structure)", "family": "metal films on oxides and halides", "design": {"metal": "Tl(0001)", "substrate": "MgWO4(010)"}, "interface": "Tl(0001) on MgWO₄(010) (wolframite structure)", "metal_structure": "hcp", "model": "A clean film on a clean face, at 0 K. It is strained to a common cell with at least six of its atoms to a layer, and never to a smaller one or a multiple of that, even where the two lattices match, so it usually meets the face at many different sites. The work of adhesion is the work to part them, or twice the metal's surface energy if that is less. The contact angle follows from it by the Young–Dupré equation.", "method": "r²SCAN+rVV10 with PAW at 450 eV, in the DFT code. The learned potential PET-MAD searched for the face's reconstruction and the film's placing, and DFT relaxed the lowest that it found, with the ceramic's lower half held and the film's outer layers rigid. There is no dipole correction. Each material's crystal and surface energy, and an insulator's band edges, were calculated once beforehand, and aren't among this design's timed runs.", "check_against_measurements": {"summary": "The work of adhesion was compared with published wetting, mostly read at second hand (Harding 1970, Ogino 1973, Li 1992, Gladkikh 2015, and others). Nearly all is of liquid drops, whose works were divided by 0.78, the median ratio of the liquids' measured tensions to the calculated surface energies. On 46 pairs, changes were 0.73 J/m² off, against 0.84 for predicting none, but changes of substrate alone were no better than predicting none, and Fe, Co and Ni on silica came out about 1 J/m² too low. So the least change is supported only for a change of metal. A single contact angle, fitted to all pairs, does better, at 0.60. Pairs that reacted in the laboratory were left out, though some are allowed here, such as Ti on MgO. The angle was not scored, and the height and the barrier are unchecked. Three pairs that were found later, on Y₂O₃ and BaTiO₃, were missed by 0.4 to 0.6 J/m², and leave those figures nearly as they are. Only 16 of the listed crystals were compared, so the rest are unchecked, as are films of Sb, Bi and compounds.", "properties": {"work of adhesion": {"bar": "missed, with an error in a change of 0.73 J/m² where at most 0.45 was allowed, and 73% of signs right where 80% were needed", "least_change_taken_as_resolved": "0.8 J/m²"}}, "failed": {"a work of adhesion's change between two substrates": "an error in a change of 0.68 J/m², against a bar of 0.45 and 0.60 for predicting no change"}}, "warnings": ["A barrier below about 1 eV may be no barrier at all, since r²SCAN's Fermi level stops near its own conduction edge, which lies up to 0.8 eV below HSE06's.", "There is no Hubbard U, and no spin unless the metal is a magnet, so electrons that pass to the oxide's cations are poorly described."], "work_of_adhesion_J_per_m2": 0.4, "work_to_part_J_per_m2": 0.4, "work_to_part_before_sides_relax_J_per_m2": 0.42, "work_to_part_by_PET_MAD_J_per_m2": 0.24, "given_back_as_sides_relax_J_per_m2": {"film": 0.0, "ceramic": 0.01}, "contact_angle_degrees": 98, "metal_surface_energy_J_per_m2": 0.47, "ceramic_surface_energy_mean_of_both_faces_J_per_m2": 0.84, "first_layer_above_highest_ceramic_atom_angstrom": 2.84, "first_layer_to_nearest_ceramic_atom": {"Tl–O": {"least_angstrom": 2.96, "mean_angstrom": 3.17, "film_atoms": 9, "film_atoms_near_the_least": 7, "near_means_within_angstrom": 0.35}, "Tl–Mg": {"least_angstrom": 3.49, "mean_angstrom": 3.86, "film_atoms": 9, "film_atoms_near_the_least": 6, "near_means_within_angstrom": 0.35}, "Tl–W": {"least_angstrom": 4.0, "mean_angstrom": 4.39, "film_atoms": 9, "film_atoms_near_the_least": 6, "near_means_within_angstrom": 0.35}}, "in_the_top_angstrom_of_a_cell_of_the_bare_face": "2 O and 1 Mg", "area_angstrom2": 91.7, "film_principal_strains": [0.0302, -0.0619], "angle_as_laid_between_film_shortest_in_plane_bond_and_face_shortest_repeat_degrees": 27.6, "k_mesh": [3, 3, 1], "electron_barrier_with_HSE06_edges_eV": 0.52, "ceramic_HSE06_gap_on_its_mesh_eV": 4.88, "barrier_range_over_the_middle_atoms_eV": 0.11, "barrier_definition": "The bulk's HSE06 conduction edge, lined up on the electrostatic potential at the slab's middle atoms, less the slab's r²SCAN+rVV10 Fermi level. The range is the span of those atoms' line-ups. That span is between single sites of a thin, relaxed slab, and isn't the mean's error. In 173 test designs the innermost atoms alone moved the mean by at most about 0.25 eV.", "bulk_HSE06_and_r2SCAN_edges_seconds_on_16_CPUs": 31, "crystals": ["MgWO₄ is indexed in P2/c, with a = 4.668 Å, b = 5.663 Å, c = 4.911 Å, β = 90.5°, as DFT relaxed it. It started from the Crystallography Open Database's entry 9013903, which PET-MAD relaxed first."], "structure_relaxed_by_PET_MAD": {"cell_angstrom": [[-9.821, 0.0, 0.0], [-4.834, -9.337, 0.0], [0.0, 0.0, 32.466]], "elements": ["O", "O", "O", "O", "O", "O", "O", "O", "Mg", "Mg", "Mg", "Mg", "W", "W", "W", "W", "O", "O", "O", "O", "O", "O", "O", "O", "O", "O", "O", "O", "O", "O", "O", "O", "W", "W", "W", "W", "Mg", "Mg", "Mg", "Mg", "O", "O", "O", "O", "O", "O", "O", "O", "O", "O", "O", "O", "O", "O", "O", "O", "Mg", "Mg", "Mg", "Mg", "W", "W", "W", "W", "O", "O", "O", "O", "O", "O", "O", "O", "O", "O", "O", "O", "O", "O", "O", "O", "W", "W", "W", "W", "Mg", "Mg", "Mg", "Mg", "O", "O", "O", "O", "O", "O", "O", "O", "Tl", "Tl", "Tl", "Tl", "Tl", "Tl", "Tl", "Tl", "Tl", "Tl", "Tl", "Tl", "Tl", "Tl", "Tl", "Tl", "Tl", "Tl", "Tl", "Tl", "Tl", "Tl", "Tl", "Tl", "Tl", "Tl", "Tl", "Tl", "Tl", "Tl", "Tl", "Tl", "Tl", "Tl", "Tl", "Tl"], "positions_angstrom": [[-6.975, -3.45, 5.506], [-2.065, -3.45, 5.506], [-6.937, -8.118, 5.506], [-11.848, -8.118, 5.506], [-5.238, -1.196, 5.5], [-10.149, -1.196, 5.5], [-5.2, -5.864, 5.5], [-10.111, -5.864, 5.5], [-8.542, -4.656, 6.029], [-3.632, -4.656, 6.029], [-8.504, -9.325, 6.029], [-13.414, -9.325, 6.029], [-6.108, -2.318, 6.571], [-11.018, -2.318, 6.571], [-6.07, -6.986, 6.571], [-10.98, -6.986, 6.571], [-9.509, -3.357, 7.076], [-4.599, -3.357, 7.076], [-9.471, -8.025, 7.076], [-4.56, -8.025, 7.076], [-7.623, -1.295, 7.076], [-2.712, -1.295, 7.076], [-7.585, -5.964, 7.076], [-12.495, -5.964, 7.076], [-5.192, -1.312, 8.261], [-10.103, -1.312, 8.261], [-5.154, -5.981, 8.261], [-10.065, -5.981, 8.261], [-7.042, -3.351, 8.265], [-2.131, -3.351, 8.265], [-7.003, -8.019, 8.265], [-11.914, -8.019, 8.265], [-8.571, -2.337, 8.715], [-3.661, -2.337, 8.715], [-8.533, -7.005, 8.715], [-13.444, -7.005, 8.715], [-6.1, -4.668, 9.537], [-11.011, -4.668, 9.537], [-1.228, 0.0, 9.537], [-6.138, 0.0, 9.537], [-7.842, -1.134, 9.818], [-2.931, -1.134, 9.818], [-7.804, -5.802, 9.818], [-12.714, -5.802, 9.818], [-9.307, -3.535, 9.818], [-4.396, -3.535, 9.818], [-9.269, -8.203, 9.818], [-4.358, -8.203, 9.818], [-6.857, -3.531, 11.209], [-1.948, -3.533, 11.208], [-6.82, -8.2, 11.207], [-11.733, -8.202, 11.211], [-5.379, -1.137, 11.212], [-10.292, -1.138, 11.208], [-5.342, -5.805, 11.209], [-10.254, -5.807, 11.209], [-8.555, -4.671, 11.445], [-3.644, -4.671, 11.449], [-3.682, -0.002, 11.448], [-8.594, -0.004, 11.449], [-6.12, -2.335, 12.297], [-1.209, -2.337, 12.295], [-6.083, -7.002, 12.295], [-10.993, -7.004, 12.297], [-9.505, -3.362, 12.774], [-4.594, -3.357, 12.78], [-9.47, -8.028, 12.778], [-4.559, -8.029, 12.78], [-7.643, -1.31, 12.78], [-2.733, -1.309, 12.78], [-7.608, -5.976, 12.776], [-12.518, -5.98, 12.781], [-5.169, -1.311, 13.974], [-10.078, -1.315, 13.957], [-5.132, -5.978, 13.962], [-10.044, -5.978, 13.963], [-7.066, -3.361, 13.964], [-2.157, -3.36, 13.96], [-7.032, -8.025, 13.956], [-11.942, -8.028, 13.972], [-8.575, -2.34, 14.45], [-3.66, -2.329, 14.451], [-8.535, -6.996, 14.449], [-3.628, -7.004, 14.452], [-6.097, -4.669, 14.969], [-11.013, -4.669, 14.967], [-1.224, 0.002, 14.948], [-6.14, -0.001, 14.981], [-7.71, -1.211, 15.547], [-2.776, -1.209, 15.544], [-7.661, -5.878, 15.542], [-12.585, -5.87, 15.546], [-9.448, -3.462, 15.54], [-4.519, -3.468, 15.544], [-9.401, -8.126, 15.545], [-4.506, -8.127, 15.544], [-15.136, -7.747, 18.451], [-13.533, -4.636, 18.182], [-16.765, -10.857, 18.424], [-11.873, -7.703, 18.558], [-10.241, -4.58, 18.584], [-13.45, -10.836, 18.38], [-18.438, -7.74, 18.392], [-16.813, -4.642, 18.602], [-20.021, -10.858, 18.62], [-16.811, -9.076, 21.39], [-15.183, -5.954, 21.388], [-18.4, -12.217, 21.355], [-13.536, -9.057, 21.384], [-11.926, -5.932, 21.396], [-15.128, -12.154, 21.419], [-20.072, -9.038, 21.434], [-18.463, -5.952, 21.409], [-21.69, -12.147, 21.438], [-15.157, -7.77, 24.208], [-13.545, -4.658, 24.208], [-16.768, -10.882, 24.208], [-11.883, -7.77, 24.208], [-10.272, -4.658, 24.208], [-13.494, -10.882, 24.208], [-18.43, -7.77, 24.208], [-16.819, -4.658, 24.208], [-20.042, -10.882, 24.208], [-16.785, -8.808, 26.966], [-15.174, -5.696, 26.966], [-18.397, -11.92, 26.966], [-13.512, -8.808, 26.966], [-11.9, -5.696, 26.966], [-15.123, -11.92, 26.966], [-20.059, -8.808, 26.966], [-18.448, -5.696, 26.966], [-21.67, -11.92, 26.966]]}, "structure_relaxed_by_DFT": {"cell_angstrom": [[-9.821, 0.0, 0.0], [-4.834, -9.337, 0.0], [0.0, 0.0, 32.466]], "elements": ["O", "O", "O", "O", "O", "O", "O", "O", "Mg", "Mg", "Mg", "Mg", "W", "W", "W", "W", "O", "O", "O", "O", "O", "O", "O", "O", "O", "O", "O", "O", "O", "O", "O", "O", "W", "W", "W", "W", "Mg", "Mg", "Mg", "Mg", "O", "O", "O", "O", "O", "O", "O", "O", "O", "O", "O", "O", "O", "O", "O", "O", "Mg", "Mg", "Mg", "Mg", "W", "W", "W", "W", "O", "O", "O", "O", "O", "O", "O", "O", "O", "O", "O", "O", "O", "O", "O", "O", "W", "W", "W", "W", "Mg", "Mg", "Mg", "Mg", "O", "O", "O", "O", "O", "O", "O", "O", "Tl", "Tl", "Tl", "Tl", "Tl", "Tl", "Tl", "Tl", "Tl", "Tl", "Tl", "Tl", "Tl", "Tl", "Tl", "Tl", "Tl", "Tl", "Tl", "Tl", "Tl", "Tl", "Tl", "Tl", "Tl", "Tl", "Tl", "Tl", "Tl", "Tl", "Tl", "Tl", "Tl", "Tl", "Tl", "Tl"], "positions_angstrom": [[-6.975, -3.45, 5.506], [-2.065, -3.45, 5.506], [-6.937, -8.118, 5.506], [-11.848, -8.118, 5.506], [-5.238, -1.196, 5.5], [-10.149, -1.196, 5.5], [-5.2, -5.864, 5.5], [-10.111, -5.864, 5.5], [-8.542, -4.656, 6.029], [-3.632, -4.656, 6.029], [-8.504, -9.325, 6.029], [-13.414, -9.325, 6.029], [-6.108, -2.318, 6.571], [-11.018, -2.318, 6.571], [-6.07, -6.986, 6.571], [-10.98, -6.986, 6.571], [-9.509, -3.357, 7.076], [-4.599, -3.357, 7.076], [-9.471, -8.025, 7.076], [-4.56, -8.025, 7.076], [-7.623, -1.295, 7.076], [-2.712, -1.295, 7.076], [-7.585, -5.964, 7.076], [-12.495, -5.964, 7.076], [-5.192, -1.312, 8.261], [-10.103, -1.312, 8.261], [-5.154, -5.981, 8.261], [-10.065, -5.981, 8.261], [-7.042, -3.351, 8.265], [-2.131, -3.351, 8.265], [-7.003, -8.019, 8.265], [-11.914, -8.019, 8.265], [-8.571, -2.337, 8.715], [-3.661, -2.337, 8.715], [-8.533, -7.005, 8.715], [-13.444, -7.005, 8.715], [-6.1, -4.668, 9.537], [-11.011, -4.668, 9.537], [-1.228, 0.0, 9.537], [-6.138, 0.0, 9.537], [-7.842, -1.134, 9.818], [-2.931, -1.134, 9.818], [-7.804, -5.802, 9.818], [-12.714, -5.802, 9.818], [-9.307, -3.535, 9.818], [-4.396, -3.535, 9.818], [-9.269, -8.203, 9.818], [-4.358, -8.203, 9.818], [-6.854, -3.532, 11.194], [-1.946, -3.535, 11.195], [-6.817, -8.2, 11.193], [-11.73, -8.203, 11.195], [-5.382, -1.139, 11.194], [-10.296, -1.142, 11.192], [-5.346, -5.807, 11.194], [-10.258, -5.809, 11.194], [-8.556, -4.671, 11.485], [-3.645, -4.671, 11.489], [-3.682, -0.002, 11.488], [-8.595, -0.003, 11.488], [-6.119, -2.335, 12.3], [-1.208, -2.338, 12.3], [-6.083, -7.004, 12.3], [-10.994, -7.006, 12.3], [-9.496, -3.356, 12.746], [-4.584, -3.35, 12.75], [-9.461, -8.021, 12.748], [-4.551, -8.023, 12.75], [-7.652, -1.32, 12.747], [-2.741, -1.319, 12.75], [-7.616, -5.986, 12.747], [-12.528, -5.991, 12.751], [-5.187, -1.303, 13.95], [-10.095, -1.309, 13.94], [-5.148, -5.973, 13.948], [-10.061, -5.971, 13.946], [-7.053, -3.372, 13.944], [-2.145, -3.371, 13.948], [-7.02, -8.035, 13.941], [-11.927, -8.04, 13.951], [-8.574, -2.343, 14.426], [-3.665, -2.336, 14.427], [-8.539, -7.001, 14.427], [-3.628, -7.008, 14.428], [-6.103, -4.671, 15.047], [-11.012, -4.673, 15.052], [-1.229, -0.003, 15.022], [-6.14, -0.003, 15.059], [-7.729, -1.211, 15.514], [-2.81, -1.202, 15.51], [-7.688, -5.879, 15.513], [-12.603, -5.877, 15.518], [-9.426, -3.465, 15.512], [-4.513, -3.466, 15.515], [-9.386, -8.131, 15.517], [-4.483, -8.14, 15.51], [-15.105, -7.748, 18.369], [-13.513, -4.712, 18.19], [-16.76, -10.945, 18.352], [-11.834, -7.763, 18.343], [-10.222, -4.665, 18.451], [-13.494, -10.844, 18.346], [-18.371, -7.79, 18.345], [-16.811, -4.605, 18.447], [-20.018, -10.889, 18.34], [-16.803, -9.071, 21.156], [-15.219, -5.919, 21.156], [-18.445, -12.211, 21.068], [-13.539, -9.023, 21.144], [-11.956, -5.94, 21.127], [-15.158, -12.158, 21.184], [-20.079, -9.034, 21.139], [-18.475, -5.933, 21.148], [-21.701, -12.097, 21.168], [-15.152, -7.759, 23.823], [-13.541, -4.647, 23.823], [-16.764, -10.872, 23.823], [-11.879, -7.759, 23.823], [-10.267, -4.647, 23.823], [-13.49, -10.872, 23.823], [-18.426, -7.759, 23.823], [-16.815, -4.647, 23.823], [-20.038, -10.872, 23.823], [-16.781, -8.797, 26.582], [-15.17, -5.684, 26.582], [-18.392, -11.909, 26.582], [-13.507, -8.797, 26.582], [-11.896, -5.684, 26.582], [-15.119, -11.909, 26.582], [-20.055, -8.797, 26.582], [-18.443, -5.684, 26.582], [-21.666, -11.909, 26.582]]}, "run_times": ["search of a film's placings with PET-MAD (132 atoms): 111 s on 16 vCPUs (AMD EPYC).", "r²SCAN+rVV10 relaxation of a slab, 5 runs (36 to 132 atoms): 39 to 351 s each on 16 vCPUs (AMD EPYC, Intel Xeon).", "r²SCAN+rVV10 levels of a slab (132 atoms): 94 s on 16 vCPUs (AMD EPYC)."]}